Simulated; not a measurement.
{"material": "amorphous Si₅₅Y₃₆Ca₉ oxynitride with 53% N", "nominal_atomic_percent": {"Ca": 3.8, "N": 30.61, "O": 27.15, "Si": 23.23, "Y": 15.21}, "how_its_cells_were_made": "The learned potential PET-MAD-S 1.6 cooled 6 melts of about 103 atoms (starting temperature 3900 to 4400 K) at 85 to 96 K/ps, with its pressure corrected to DFT's, to 45% of their starting temperature, and then to 300 K in a few ps. VASP, in r²SCAN+rVV10 without spin, then relaxed each glass's atoms and volume at 0 K. Springs kept the hot anions from pairing. So fast a quench leaves more disorder than a real glass has, and the composition may really crystallise or unmix.", "cell": "Number 2 of 6. One cell's values scatter about the glass's.", "atoms_in_the_cell": {"Ca": 4, "N": 31, "O": 28, "Si": 24, "Y": 15}, "structure": {"method": "A learned potential's quench, last relaxed in r²SCAN+rVV10 by our DFT code.", "cubic_cell_side_angstrom": 11.048, "positions_angstrom": {"Ca": [[9.81, 9.89, 8.79], [10.38, 2.65, 10.17], [9.61, 0.73, 6.52], [0.52, 1.31, 3.42]], "N": [[3.05, 8.93, 8.03], [1.38, 10.45, 1.53], [0.67, 10.34, 7.18], [8.86, 1.01, 8.76], [7.69, 8.15, 4.59], [6.36, 2.51, 8.59], [7.49, 9.12, 1.14], [0.65, 7.62, 7.56], [1.09, 7.85, 2.82], [5.16, 4.48, 6.41], [2.52, 0.68, 8.7], [5.0, 7.43, 10.75], [0.36, 5.27, 6.16], [10.43, 8.84, 5.04], [3.44, 8.81, 3.24], [2.91, 6.05, 7.15], [2.74, 0.47, 4.49], [8.09, 5.52, 5.32], [4.79, 2.61, 4.1], [7.17, 6.18, 2.77], [2.45, 2.68, 2.55], [4.61, 9.84, 5.72], [8.34, 10.92, 4.82], [4.6, 2.27, 0.11], [2.07, 8.69, 5.33], [3.06, 5.53, 0.76], [2.48, 5.9, 4.25], [8.84, 4.12, 1.14], [0.19, 5.07, 9.05], [6.83, 5.25, 10.95], [2.54, 3.55, 5.78]], "O": [[0.34, 0.84, 10.7], [8.33, 2.71, 6.62], [9.73, 9.09, 2.48], [4.93, 10.72, 10.96], [9.7, 1.57, 1.98], [4.66, 2.03, 6.65], [7.2, 7.28, 9.24], [1.02, 9.6, 9.8], [8.35, 2.98, 3.72], [9.49, 7.19, 0.44], [9.94, 9.75, 0.09], [8.54, 3.64, 9.24], [1.25, 3.4, 0.2], [2.55, 6.84, 9.61], [0.05, 1.97, 5.55], [6.79, 1.13, 1.16], [9.36, 6.36, 7.82], [8.59, 9.18, 6.94], [6.38, 3.87, 2.03], [5.21, 7.46, 6.98], [9.82, 6.67, 3.48], [5.27, 5.56, 8.71], [2.72, 8.33, 0.67], [5.56, 9.94, 8.23], [10.72, 3.66, 3.18], [4.14, 0.68, 2.19], [3.79, 3.32, 8.65], [6.15, 10.51, 3.28]], "Si": [[10.6, 8.11, 3.49], [2.01, 5.18, 5.77], [10.96, 5.99, 7.63], [6.04, 6.34, 9.98], [5.19, 0.9, 0.96], [9.08, 8.61, 0.99], [2.26, 7.4, 8.08], [3.38, 7.02, 0.02], [4.57, 9.09, 7.22], [9.35, 3.11, 2.42], [8.07, 2.4, 8.21], [0.63, 8.87, 6.27], [8.72, 9.34, 5.29], [3.48, 1.62, 3.42], [8.25, 6.61, 4.04], [4.58, 5.93, 7.24], [5.15, 3.31, 7.79], [3.23, 9.86, 4.71], [7.42, 5.08, 1.49], [1.86, 10.21, 8.47], [0.44, 10.36, 0.11], [2.15, 9.01, 2.0], [4.14, 3.24, 5.55], [2.32, 7.56, 4.04]], "Y": [[2.27, 1.5, 0.5], [1.31, 4.75, 2.21], [4.29, 3.9, 1.65], [7.63, 7.15, 6.88], [6.68, 4.18, 4.27], [9.15, 5.69, 9.94], [1.9, 1.47, 6.55], [2.23, 4.58, 9.7], [6.03, 8.44, 2.84], [4.62, 0.92, 9.06], [6.28, 9.17, 10.27], [6.98, 2.93, 10.82], [9.85, 3.88, 5.39], [6.13, 0.38, 5.16], [8.16, 11.01, 2.49]]}}, "density": {"method": "The volume that VASP's r²SCAN+rVV10 gave after the learned potential's quench.", "known_error": "It was 4% from the measured density (root mean square) in 45 oxide glasses and dense films.", "g_per_cm3": 3.76}, "thermal_conductivity": {"method": "Calculated by the harmonic theory of Allen and Feldman, in r²SCAN+rVV10 without spin, by our plane-wave PAW DFT code. That relaxed the cell's atoms again at its volume, to 0.003 eV/Å, and found its force constants by perturbation theory, at 500 eV and Γ. They were interpolated to 4×4×4 wavevectors, with the long-ranged forces of the Born charges. A mode's diffusivity sums its couplings to the others by the heat flux, and we gave that sum's delta function a Gaussian's standard deviation of 1.4 meV, which is four spacings of the lower half of the modes. The modes have Bose–Einstein statistics, and the structure is frozen at every temperature. Anharmonicity, the long free paths of sound waves, any electrons' heat and a film's interfaces are left out.", "known_error": "It usually reads low, and it failed its check on films. For about 55 bulk oxide glasses at room temperature, it gave a median 0.8 of the measured value, and 0.65 to 1.1 for eight in ten. About a quarter of those were measured as diffusivities, which we multiplied by our own heat capacities. For 19 oxide and nitride films the median was 0.8 too, but that range was 0.5 to 1.6, and it predicted the changes between one laboratory's films no better than assuming none. In–Zn and In–Ga–Zn oxides read 0.45 to 0.75, and no oxide of Hf or Zr could be checked. Other temperatures are nearly unchecked, and the cold values can be much lower still, as Si₃N₄'s was at 100 K.", "at_300_k_w_per_m_k": 0.773, "along_x_y_and_z_at_300_k_w_per_m_k": [0.757, 0.704, 0.859], "by_temperature_w_per_m_k": {"100 K": 0.376, "150 K": 0.528, "200 K": 0.636, "250 K": 0.715, "300 K": 0.773, "400 K": 0.851, "500 K": 0.899, "600 K": 0.928}}, "dielectric_response": {"method": "Perturbation theory in r²SCAN+rVV10 by our DFT code, on a shifted 2×2×2 mesh, with the ions' part from the harmonic modes at Γ. One soft mode can dominate that part in a cell.", "known_error": "These weren't themselves checked against measurements. In 356 oxide cells both constants were a median 2% above those of a method in VASP, whose static constant erred by about 25% against measured oxides. That one was 1.6 to 1.8 times too high for five of nine films with much La or Zr, and only 0.4 to 0.6 of the four highest measured constants, those of Nb₂O₅, SrTa₂O₆, LaLuO₃ and a bismuth borate.", "electronic_dielectric_constant": 3.92, "static_dielectric_constant": 12.7, "mean_born_charges_e": {"Ca": 2.37, "N": -2.49, "O": -2.17, "Si": 3.12, "Y": 3.58}}, "run_times": ["r²SCAN+rVV10 relaxation, perturbation theory with a field and Allen–Feldman sums in our DFT code (102 atoms): 577 s on 16 vCPUs (AMD EPYC)."]}